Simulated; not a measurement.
{"formula": "SrO2", "space_group": "P4_2/mnm", "property": "spin–orbit splittings at the band edges", "method": {"name": "r²SCAN with spin–orbit coupling", "program": "dft", "known_error": "In our tests on 11 semiconductors with no atom heavier than tellurium, r²SCAN's split-off energies were typically 5% under the measured ones (in Carrier and Wei, arXiv:cond-mat/0403409), while its gaps are usually too narrow, and its spin splittings have had only one test against measurement (Sakano et al., arXiv:1205.3005)."}, "notes": ["The bands, and so the gap, were made self-consistent with spin–orbit coupling, with no atom moved.", "The crystal has an inversion, which with time reversal keeps every level twofold, so no band's spins are split.", "Coordinates of k are in the reciprocal axes of the conventional cell.", "The remaining notes are on the crystal's structure and ground state.", "The gap in r²SCAN is typically 20 to 30% too narrow, by our tests."], "caution": "The crystal's structure or ground state is in some doubt; see the notes after the results.", "values": {"r²SCAN_gap_without_the_coupling_eV": 4.09, "r²SCAN_gap_with_the_coupling_eV": 4.09, "valence_top_at": "A", "conduction_bottom_at": "near k = (0.25, 0.25, 0)", "valence_spin_splitting_meV": 0, "valence_spin_splitting_coefficient_α_eV_Å": 0, "conduction_spin_splitting_meV": 0, "conduction_spin_splitting_coefficient_α_eV_Å": 0}, "structure": {"cell": {"a": 4.335, "c": 4.87}, "sites": [["Sr", "2a", 0, 0, 0], ["O", "4f", 0.381, 0.381, 0]], "relaxed_in": "r²SCAN", "starting_structure": "a calculated one from the Open Quantum Materials Database"}, "ground_state": {"method": "r²SCAN", "program": "dft", "energy_above_hull_meV_per_atom": 84, "magnetic_order": "none"}, "notes_on_the_results": {"notes": ["Without the coupling, neither edge is a threefold level that lies clear of the other bands, so no split-off energy is given.", "The remaining notes are on the crystal's structure and ground state.", "The crystal lies 84 meV per atom above another structure of this formula, one from OQMD in space group C2/c.", "Another structure of this formula, a measured one (COD 1010114) in space group I4/mmm, lies 74 meV per atom below the crystal."]}, "run_times": {"this_property": ["r²SCAN+SOC single point with band energies (6 atoms, 96 k-points, with a search for the band edges over many further k-points): 8 s on 16 vCPUs (AMD EPYC)."]}}